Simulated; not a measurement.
{"property": "how strain changes a point defect's energies", "host": "bcc W", "formula": "W", "defect": "Au on a site of W", "symbol": "Au_W", "method": "Plane-wave PAW DFT, in a supercell of 128 sites with 6×6×6 k-points, Methfessel–Paxton smearing of 0.2 eV and the defect's own symmetry, at 0 K and without vibrations, dispersion or spin–orbit coupling. It started on that site and was rattled and relaxed, and no other site was searched. PBEsol relaxed the atoms to 0.005 eV/Å without strain, and to 0.01 at each strain of the series. r²SCAN and RPBE each moved the atoms again, without strain. Each method has its own lattice and elastic constants, and its cutoff's middle is 390 eV in PBEsol, 450 eV in r²SCAN and 390 eV in RPBE. Each relaxed cell was searched for lower electronic states of that symmetry. A strained one starts from the unstrained structure and magnetic order, so another form may come lower under strain. Dipoles come from the stress less the perfect supercell's, averaged over the defect's own symmetry.", "known_error": "On about 4×4×4 k-points the main method (PBEsol, or RPBE in Fe, Co and Ni) missed 63 measured volumes of solutes and vacancies in elemental metals by just over 25% of their mean size on average, with every clear sign right, which narrowly fails a mark that was set beforehand. It was worst in iron and for both vacancies that were checked, whose contractions came out about twice the measured ones. No compound was checked. The series' departures from straight lines depend on the k-mesh, and are unsure.", "definitions": "Strain and stress are positive in tension. The conventional cell's a lies along x and its b in the plane of x and y, and tensors are listed as xx, yy, zz, yz, xz and xy. The elastic dipole is minus the formation energy's slope in the strain, with the atoms' chemical potentials fixed. The relaxation volume is that energy's slope in the pressure, where 1 Å³ is 6.24 meV/GPa. It's the crystal's change of volume at a fixed number of sites. An atom's listed neighbours are only its nearest, and may leave out bonds that are over about a tenth longer. Under biaxial strain the crystal is a film on the named plane with a free face, and under uniaxial stress a bar along the named direction with free sides, both by linear elasticity.", "notes": [], "host_crystal": {"space_group": "Im-3m", "a_b_c_Å": {"PBEsol": [3.154, 3.154, 3.154], "r²SCAN": [3.169, 3.169, 3.169], "RPBE": [3.197, 3.197, 3.197]}, "volume_per_atom_Å3": {"PBEsol": 15.69, "r²SCAN": 15.91, "RPBE": 16.34}, "bulk_modulus_GPa": {"PBEsol": 322, "r²SCAN": 319, "RPBE": 293}, "elastic_constants_in_PBEsol_GPa": {"C11": 549, "C12": 209, "C44": 149}}, "structure_in_PBEsol": {"point_group_within_0.04_Å": "m-3m", "in_words": "One Au has 8 W at 2.78 Å, and lies on a site of W, which in the perfect crystal has 8 neighbours at a mean 2.73 Å.", "nearest_atoms_Å": ["Au 0.00 0.00 0.00", "W 1.61 1.61 -1.61", "W -1.61 -1.61 1.61", "W -1.61 -1.61 -1.61", "W -1.61 1.61 -1.61", "W 1.61 1.61 1.61", "W 1.61 -1.61 -1.61", "W 1.61 -1.61 1.61", "W -1.61 1.61 1.61"]}, "Bader_charges_and_volumes_in_PBEsol": "Au -0.99 e and 17.8 Å³", "elastic_dipole_eV": {"PBEsol": [2.7, 2.7, 2.7, 0.0, 0.0, 0.0], "r²SCAN": [2.9, 2.9, 2.9, 0.0, 0.0, 0.0], "RPBE": [3.3, 3.3, 3.3, 0.0, 0.0, 0.0]}, "relaxation_volume_Å3": {"PBEsol": 1.4, "r²SCAN": 1.5, "RPBE": 1.8}, "slopes_of_the_formation_energy": {"meV_per_%_of_biaxial_strain": {"(1 1 0)": {"PBEsol": -32, "r²SCAN": -35, "RPBE": -39}}, "meV_per_%_of_strain_under_uniaxial_stress": {"[1 0 0]": {"PBEsol": -12, "r²SCAN": -14, "RPBE": -15}}}, "agreement_of_the_methods": "Each of the defect's volumes and slopes has 3 methods. Of the 3 that aren't close to zero, they agree on every sign, and their range is a median 18% of the largest size.", "series_in_PBEsol": {"hydrostatic_pressure": {"volume_change_%": [-1.5, 0.0, 1.5], "pressure_GPa": [5.0, 0.0, -4.67], "defect": {"change_in_formation_energy_meV": [40, 0, -42], "mean_distance_from_Au_to_its_8_nearest_W_Å": [2.768, 2.783, 2.799]}}, "biaxial_strain_on_(1 1 0)": {"strain_%": [-2.0, -1.0, 0.0, 1.0, 2.0], "stress_GPa": [-12.59, -5.97, 0.0, 5.35, 10.14], "volume_change_per_unit_strain": 1.17, "defect": {"change_in_formation_energy_meV": [43, 25, 0, -39, -87], "mean_distance_from_Au_to_its_8_nearest_W_Å": [2.76, 2.771, 2.783, 2.795, 2.807]}}, "uniaxial_stress_along_[1 0 0]": {"strain_%": [-1.0, 0.0, 1.0], "stress_GPa": [-4.45, 0.0, 4.21], "volume_change_per_unit_strain": 0.45, "defect": {"change_in_formation_energy_meV": [-1, 0, -25], "mean_distance_from_Au_to_its_8_nearest_W_Å": [2.779, 2.783, 2.788]}}}, "run_times": ["PBEsol relaxation, in the DFT code (128 atoms): 110 s on 32 vCPUs (AMD EPYC 9755).", "PBEsol relaxation and search for lower states of the perfect supercell, in the DFT code (128 atoms): 66 s on 32 vCPUs (AMD EPYC).", "PBEsol relaxation and search for lower states, in the DFT code (128 atoms): 401 s on 32 vCPUs (AMD EPYC).", "PBEsol relaxations and searches for lower states under strain of the perfect supercell, in the DFT code, 3 runs (128 atoms): 230 to 774 s each on 32 vCPUs (AMD EPYC).", "PBEsol relaxations and searches for lower states under strain, in the DFT code, 3 runs (128 atoms): 949 to 10,090 s each on 32 vCPUs (Intel Xeon).", "r²SCAN relaxation and search for lower states of the perfect supercell, in the DFT code (128 atoms): 96 s on 32 vCPUs (AMD EPYC).", "r²SCAN relaxation and search for lower states, in the DFT code (128 atoms): 963 s on 32 vCPUs (AMD EPYC 9755).", "RPBE relaxation and search for lower states of the perfect supercell, in the DFT code (128 atoms): 68 s on 32 vCPUs (AMD EPYC).", "RPBE relaxation and search for lower states, in the DFT code (128 atoms): 280 s on 32 vCPUs (AMD EPYC)."]}